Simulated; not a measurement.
{"material": "amorphous SiO₂/largely crystalline HfO₂ with an oxide layer of 75% Sc and 25% Ge", "family": "dipole layers between amorphous silica and largely crystalline hafnia", "design": {"dopant": "Ge", "codopant": "Sc", "share": 75}, "added_cations_1e14_per_cm2": {"Ge": 1.81, "Sc": 5.44}, "method": "Learned potentials made this structure. NEP89 quenched the two films, and PET-MAD relaxed them, and then, with every mass set to 25 u, melted the middle of the stack at 5000 K, held it at 3200 K for 4.5 ps, cooled it to 1400 K in 9 ps and then to 100 K, and relaxed it. r²SCAN at 500 eV (PAW, Γ point, dipole correction) then relaxed it for up to 12 steps, towards 0.12 eV/Å. Atoms tagged 0 stayed where the potentials put them, and those tagged 2 moved as one body. The undoped stacks' and crystalline oxides' values were calculated beforehand in the DFT code, with the same PAW files. A threshold shift is the vacuum step of a blank, which is the same stack with a layer of HfO₂, less this stack's.", "check_against_measurements": "This method missed its check: for six elements, differences between mean shifts were 0.32 V off, where 0.25 was allowed and predicting no change gives 0.44. That supports a large change's direction, and not its size. The other quantities are unchecked. No measured shift was compared for Ge. Measured with Sc alone, in other stacks: −0.05 V for a whole film of its oxide, with fixed charge taken out (Adachi et al., ECS Transactions 11(4), 157, 2007).", "limits": "There is no silicon channel, gate metal or fixed charge, and the layer was put at the interface by hand. The potentials have no explicit long-range electrostatics. PET-MAD's energies favour large dipoles more than r²SCAN's do, so it probably exaggerates differences between layers. The slab's free faces can set its gap. The melt's height is fixed by an assumed volume for each oxide, which the added thickness mostly repeats.", "note": "This is one small glass. Its step scatters from glass to glass by 0.6 to 1.2 V, depending on the layer, so only the mean of many is a prediction. A state's shares are as the DFT code divides it among the atoms, and another division would give other shares.", "zero_of_the_shifts": "The blank only adds HfO₂ to HfO₂, which should shift nothing, yet its vacuum step lies 0.26 ± 0.05 V from that of the stack with no layer, for an unknown cause. So the zero of these shifts is unsure by about that much, and those from the blank were mostly more negative than the measured ones. This layer's mean shift is negative from the blank and positive from the stack with no layer, so the calculation doesn't show which way it moves a threshold.", "threshold_shift_of_all_cells_V": {"mean": -0.05, "standard_error": 0.074, "cells": 128, "mean_from_the_stack_with_no_layer": 0.215}, "r2SCAN": {"vacuum_step_hafnia_less_silica_eV": -1.6, "slab_gap_eV": 4.537, "highest_filled_state_shares": {"O": 0.95, "Si": 0.0, "Hf": 0.04, "Sc": 0.0, "Ge": 0.0}, "lowest_empty_state_shares": {"O": 0.39, "Si": 0.01, "Hf": 0.24, "Sc": 0.28, "Ge": 0.08}, "threshold_shift_V": -0.785, "largest_force_left_eV_per_angstrom": 0.098, "dopants": {"Ge": {"effective_coordination_number": 4.89, "oxygen_bond_angstrom": 1.833, "share_of_its_oxygens_on_Si": 0.2, "share_of_its_oxygens_on_Hf": 0.8}, "Sc": {"effective_coordination_number": 4.57, "oxygen_bond_angstrom": 2.05, "share_of_its_oxygens_on_Si": 0.28, "share_of_its_oxygens_on_Hf": 0.76}}, "Si_O_Si_bridges": 42, "oxygens_on_one_Si": 12, "O_O_bonds": 0}, "structure_from_the_learned_potentials": {"cell_angstrom": [10.5, 10.5, 29.0], "elements": "O Si Si Si O O O Si O O O Si Si O Si O Si Si Si O Si O O Si O O O Si Si O O O O O Si O O Si O O Si O O O O Si O O Si O O O O Si O Si O O O Si Si O O Si O O O O O O O O Hf O O Hf O O O O Hf O O Hf Hf O Hf O O O Hf O Hf O O O O O Hf O Hf O O O Hf O O Hf O O Hf Hf O O Hf O O O O Hf Hf O O O O Hf O Hf O O Hf O O O Hf O O O Hf O Hf O O Hf Sc O Ge O O Sc O O O O O Sc O Sc O O Sc Sc O O Ge", "tags": "111000111110010001101110010110011100010110000011001010110000011100100001212122111212211222111112212121112212111121222211221111222212112222221121111111111111111111111", "positions_angstrom": [[4.381, 0.081, 17.783], [3.916, 4.577, 11.446], [6.742, 6.969, 9.184], [1.159, 3.825, 6.059], [6.919, 7.622, 6.074], [6.469, 1.469, 6.296], [9.855, 4.303, 9.999], [10.367, 0.928, 12.148], [7.746, 8.936, 14.131], [7.239, 1.436, 11.46], [5.172, 7.514, 13.063], [8.874, 3.632, 6.384], [10.361, 4.846, 8.559], [4.757, 10.355, 13.385], [3.841, 4.795, 5.862], [1.033, 4.197, 7.645], [7.846, 0.888, 6.973], [7.072, 1.453, 9.797], [4.312, 10.41, 10.102], [4.77, 3.497, 5.463], [8.215, 4.287, 10.211], [10.227, 0.848, 10.518], [2.261, 7.964, 15.568], [8.081, 8.376, 6.958], [1.217, 0.791, 8.295], [7.958, 4.063, 11.801], [1.856, 8.238, 7.476], [2.054, 4.758, 13.96], [0.681, 10.381, 9.569], [8.982, 2.022, 6.677], [10.392, 9.069, 8.928], [7.099, 2.405, 13.803], [6.24, 7.606, 10.564], [6.107, 2.021, 16.263], [2.26, 1.358, 7.193], [3.602, 4.779, 7.462], [3.718, 9.927, 8.686], [9.229, 9.531, 14.221], [2.317, 4.683, 5.27], [9.5, 2.18, 12.692], [7.96, 2.579, 12.452], [7.567, 8.204, 8.517], [1.594, 2.268, 6.044], [10.159, 4.002, 5.432], [4.715, 6.122, 5.541], [6.066, 3.047, 6.346], [7.544, 2.981, 9.528], [5.018, 3.676, 12.183], [0.318, 7.854, 7.952], [0.245, 6.421, 8.725], [3.785, 0.954, 11.246], [8.157, 9.908, 6.417], [3.754, 2.294, 14.364], [4.162, 3.597, 8.404], [1.387, 1.213, 12.748], [4.93, 7.516, 11.491], [7.372, 3.883, 5.822], [3.384, 2.216, 8.005], [7.768, 0.681, 8.559], [3.17, 9.232, 7.309], [5.41, 7.195, 6.55], [3.813, 3.926, 9.935], [7.552, 5.646, 9.651], [1.234, 7.671, 14.284], [5.585, 6.609, 8.066], [2.811, 0.039, 6.416], [1.767, 9.886, 10.646], [9.612, 7.793, 6.831], [8.996, 4.578, 7.707], [4.389, 8.449, 6.619], [5.712, 3.369, 7.918], [2.586, 4.586, 12.426], [4.211, 0.014, 23.301], [4.761, 7.119, 18.105], [5.683, 0.015, 21.916], [3.204, 10.471, 19.579], [2.918, 8.771, 23.674], [8.203, 7.013, 21.722], [1.991, 9.613, 17.928], [7.27, 7.06, 18.128], [3.048, 9.874, 16.27], [8.206, 3.514, 21.723], [7.111, 8.793, 20.074], [4.211, 3.514, 23.304], [6.795, 5.267, 22.208], [4.335, 8.799, 19.836], [3.807, 6.674, 16.288], [5.678, 7.015, 21.914], [0.112, 1.764, 23.724], [0.111, 8.766, 23.727], [5.767, 1.724, 18.296], [1.46, 3.57, 18.158], [0.405, 1.831, 17.839], [7.056, 1.738, 20.071], [4.377, 5.124, 19.63], [2.958, 0.015, 21.716], [5.359, 8.763, 23.729], [1.756, 8.66, 20.072], [9.463, 3.514, 23.305], [2.455, 6.455, 17.785], [1.544, 5.269, 22.202], [1.803, 1.589, 19.802], [4.698, 8.572, 15.941], [10.1, 10.388, 18.201], [1.548, 1.766, 22.201], [0.427, 7.018, 21.911], [9.502, 5.138, 19.307], [6.798, 1.764, 22.209], [6.886, 3.57, 18.262], [9.557, 1.947, 19.522], [5.995, 5.432, 18.377], [8.585, 7.057, 19.618], [5.683, 3.515, 21.917], [1.82, 1.356, 16.328], [1.547, 8.767, 22.2], [0.432, 0.016, 21.911], [0.109, 5.266, 23.727], [5.356, 5.266, 23.73], [7.133, 5.36, 20.132], [3.063, 3.38, 19.474], [9.461, 7.015, 23.304], [8.209, 0.008, 21.724], [9.425, 2.622, 16.867], [9.585, 8.86, 20.041], [4.162, 6.158, 11.098], [8.461, 0.099, 19.607], [2.956, 3.517, 21.72], [9.466, 0.012, 23.303], [8.169, 5.267, 23.678], [8.172, 1.767, 23.679], [2.755, 9.982, 12.443], [2.916, 5.271, 23.673], [4.336, 1.706, 19.813], [2.395, 10.454, 14.47], [6.796, 8.765, 22.207], [2.951, 7.024, 21.718], [0.43, 3.517, 21.912], [2.919, 1.768, 23.673], [4.208, 7.017, 23.302], [5.359, 1.764, 23.73], [3.33, 6.933, 19.625], [1.974, 8.232, 12.973], [8.169, 8.764, 23.68], [8.329, 3.519, 19.661], [8.057, 1.844, 15.645], [5.656, 0.691, 9.679], [0.454, 8.916, 18.802], [4.187, 3.141, 17.743], [4.224, 8.988, 11.058], [4.674, 3.458, 15.846], [1.059, 6.046, 14.152], [1.268, 3.4, 14.449], [9.792, 10.051, 12.761], [10.329, 8.384, 14.653], [9.163, 0.312, 15.209], [5.821, 8.924, 14.205], [1.844, 5.35, 20.076], [0.772, 5.45, 18.386], [5.398, 5.302, 16.399], [3.263, 5.062, 15.055], [5.914, 8.817, 18.467], [5.085, 1.79, 12.81], [7.082, 0.061, 18.103], [10.343, 7.342, 18.257], [2.028, 1.783, 14.541]]}, "structure_after_r2SCAN": {"cell_angstrom": [10.5, 10.5, 29.0], "elements": "O Si Si Si O O O Si O O O Si Si O Si O Si Si Si O Si O O Si O O O Si Si O O O O O Si O O Si O O Si O O O O Si O O Si O O O O Si O Si O O O Si Si O O Si O O O O O O O O Hf O O Hf O O O O Hf O O Hf Hf O Hf O O O Hf O Hf O O O O O Hf O Hf O O O Hf O O Hf O O Hf Hf O O Hf O O O O Hf Hf O O O O Hf O Hf O O Hf O O O Hf O O O Hf O Hf O O Hf Sc O Ge O O Sc O O O O O Sc O Sc O O Sc Sc O O Ge", "tags": "111000111110010001101110010110011100010110000011001010110000011100100001212122111212211222111112212121112212111121222211221111222212112222221121111111111111111111111", "positions_angstrom": [[4.242, -0.007, 17.582], [3.865, 4.544, 11.433], [6.743, 6.966, 9.179], [1.159, 3.825, 6.059], [6.919, 7.622, 6.074], [6.469, 1.469, 6.296], [9.858, 4.303, 10.002], [10.29, 0.92, 12.08], [7.721, 8.859, 14.036], [7.212, 1.445, 11.44], [5.094, 7.474, 13.039], [8.874, 3.632, 6.384], [10.361, 4.846, 8.559], [4.75, 10.308, 13.372], [3.841, 4.795, 5.862], [1.033, 4.197, 7.645], [7.846, 0.888, 6.973], [7.069, 1.464, 9.781], [4.324, 10.398, 10.087], [4.77, 3.497, 5.463], [8.219, 4.296, 10.202], [10.168, 0.864, 10.455], [2.241, 7.855, 15.364], [8.081, 8.376, 6.958], [1.217, 0.791, 8.295], [7.922, 4.078, 11.787], [1.856, 8.238, 7.476], [1.93, 4.677, 13.833], [0.644, 10.396, 9.54], [8.982, 2.022, 6.677], [10.392, 9.069, 8.928], [7.042, 2.411, 13.768], [6.21, 7.572, 10.563], [5.972, 1.856, 16.078], [2.26, 1.358, 7.193], [3.602, 4.779, 7.462], [3.718, 9.927, 8.686], [9.185, 9.492, 14.121], [2.317, 4.683, 5.27], [9.448, 2.172, 12.66], [7.916, 2.596, 12.431], [7.567, 8.204, 8.517], [1.594, 2.268, 6.044], [10.159, 4.002, 5.432], [4.715, 6.122, 5.541], [6.066, 3.047, 6.346], [7.555, 2.986, 9.516], [4.951, 3.671, 12.224], [0.318, 7.854, 7.952], [0.245, 6.421, 8.725], [3.771, 0.919, 11.234], [8.157, 9.908, 6.417], [3.62, 2.203, 14.246], [4.162, 3.597, 8.404], [1.313, 1.18, 12.668], [4.884, 7.475, 11.463], [7.372, 3.883, 5.822], [3.384, 2.216, 8.005], [7.768, 0.681, 8.559], [3.17, 9.232, 7.309], [5.41, 7.195, 6.55], [3.821, 3.887, 9.933], [7.567, 5.654, 9.637], [1.165, 7.592, 14.117], [5.585, 6.609, 8.066], [2.811, 0.039, 6.416], [1.728, 9.899, 10.607], [9.612, 7.793, 6.831], [8.996, 4.578, 7.707], [4.389, 8.449, 6.619], [5.712, 3.369, 7.918], [2.47, 4.508, 12.305], [4.108, -0.172, 23.072], [4.665, 6.928, 17.936], [5.58, -0.171, 21.687], [3.089, 10.308, 19.369], [2.815, 8.586, 23.444], [8.1, 6.828, 21.493], [1.873, 9.446, 17.719], [7.169, 6.868, 17.902], [2.963, 9.748, 16.103], [8.104, 3.328, 21.494], [7.002, 8.613, 19.834], [4.108, 3.329, 23.075], [6.692, 5.082, 21.979], [4.225, 8.65, 19.59], [3.742, 6.55, 16.105], [5.575, 6.83, 21.685], [0.009, 1.578, 23.495], [0.008, 8.58, 23.498], [5.64, 1.565, 18.112], [1.36, 3.403, 17.977], [0.299, 1.657, 17.752], [6.94, 1.559, 19.843], [4.269, 4.956, 19.457], [2.855, -0.17, 21.486], [5.256, 8.578, 23.5], [1.644, 8.474, 19.849], [9.36, 3.328, 23.075], [2.354, 6.286, 17.559], [1.442, 5.083, 21.973], [1.673, 1.406, 19.577], [4.665, 8.464, 15.876], [9.975, 10.207, 18.001], [1.445, 1.581, 21.972], [0.324, 6.832, 21.682], [9.414, 4.959, 19.108], [6.695, 1.579, 21.98], [6.769, 3.392, 18.044], [9.468, 1.714, 19.452], [5.885, 5.247, 18.186], [8.482, 6.864, 19.389], [5.58, 3.33, 21.688], [1.647, 1.233, 16.18], [1.444, 8.581, 21.971], [0.329, -0.169, 21.682], [0.006, 5.08, 23.498], [5.253, 5.08, 23.501], [7.045, 5.164, 19.905], [2.964, 3.239, 19.27], [9.358, 6.83, 23.075], [8.106, -0.177, 21.494], [9.227, 2.539, 16.956], [9.48, 8.664, 19.837], [4.099, 6.127, 11.078], [8.34, -0.104, 19.393], [2.853, 3.331, 21.491], [9.363, -0.173, 23.074], [8.066, 5.082, 23.448], [8.069, 1.581, 23.45], [2.697, 9.914, 12.369], [2.813, 5.085, 23.444], [4.211, 1.558, 19.628], [2.32, 10.364, 14.339], [6.693, 8.58, 21.978], [2.848, 6.839, 21.489], [0.327, 3.332, 21.682], [2.816, 1.582, 23.444], [4.105, 6.831, 23.073], [5.256, 1.579, 23.501], [3.213, 6.762, 19.408], [1.903, 8.147, 12.803], [8.066, 8.579, 23.451], [8.257, 3.313, 19.397], [7.949, 1.775, 15.595], [5.653, 0.697, 9.668], [0.339, 8.734, 18.585], [4.096, 3.04, 17.558], [4.211, 8.963, 11.025], [4.6, 3.358, 15.664], [0.945, 5.975, 14.0], [1.151, 3.337, 14.355], [9.716, 10.031, 12.66], [10.299, 8.354, 14.535], [9.101, 0.285, 15.101], [5.798, 8.868, 14.168], [1.733, 5.19, 19.848], [0.659, 5.275, 18.145], [5.324, 5.173, 16.198], [3.164, 4.968, 14.892], [5.806, 8.635, 18.208], [5.038, 1.74, 12.774], [6.962, -0.098, 17.873], [10.23, 7.164, 18.031], [1.899, 1.71, 14.429]]}, "run_times": ["melt and quench of 2 cells with the learned potential PET-MAD, 64 runs (165 atoms): 1,991 to 5,880 s each on 4 vCPUs (AMD EPYC, Intel Xeon).", "r²SCAN relaxation, 128 runs (165 atoms): 129 to 1,307 s each on 16 vCPUs (AMD EPYC, Intel Xeon).", "HSE06 single point, 4 runs (165 atoms): 437 to 1,139 s each on 16 vCPUs (AMD EPYC, Intel Xeon)."]}